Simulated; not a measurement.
{"formula": "Cs3AlTe3", "space_group": "P2_1/c", "property": "electric field gradients and quadrupole couplings", "method": {"name": "r²SCAN+rVV10", "program": "dft", "known_error": "In our tests on 74 crystals, 83 quadrupole couplings of various elements lay typically 10% from the measured ones, and within 25% four times in five, though small ones can be far off."}, "notes": ["The gradients are for atoms at rest. Vzz is the tensor's principal value of largest size. A coupling is the size of eQVzz/h, for the isotope's tabulated quadrupole moment Q (Stone, IAEA, INDC(NDS)-0833, 2021). A site's number counts its element's sites in the structure's order.", "Spin–orbit coupling is left out, which can move the gradients at and beside Te. In our tests it moved some heavy elements' by next to nothing, and Bi's in Bi₂Se₃ by over half.", "The remaining notes are on the crystal's structure and ground state.", "The gap in r²SCAN+rVV10 is typically 20 to 30% too narrow, by our tests.", "With spin–orbit coupling a gap in r²SCAN+rVV10 is usually too narrow, so it needn't be nearer the real one than the gap without."], "caution": "Some of these results are doubtful; see the notes after them.", "values": {"sites": {"Cs1": {"Vzz_1e21_V_per_m2": 4.76, "asymmetry": 0.76, "isotope": "133Cs", "quadrupole_coupling_size_MHz": 0.395, "highest_NQR_line_MHz": 0.079}, "Cs2": {"Vzz_1e21_V_per_m2": 6.63, "asymmetry": 0.79, "isotope": "133Cs", "quadrupole_coupling_size_MHz": 0.55, "highest_NQR_line_MHz": 0.11}, "Cs3": {"Vzz_1e21_V_per_m2": -3.45, "asymmetry": 0.83, "isotope": "133Cs", "quadrupole_coupling_size_MHz": 0.286, "highest_NQR_line_MHz": 0.057}, "Al": {"Vzz_1e21_V_per_m2": 1.34, "asymmetry": 0.5, "Vzz_axis": "at 84° to its shortest bond (to Te)", "isotope": "27Al", "quadrupole_coupling_size_MHz": 4.77, "highest_NQR_line_MHz": 1.37}, "Te1": {"Vzz_1e21_V_per_m2": 27.0, "asymmetry": 0.45}, "Te2": {"Vzz_1e21_V_per_m2": -24.0, "asymmetry": 0.72}, "Te3": {"Vzz_1e21_V_per_m2": 28.5, "asymmetry": 0.21}}}, "structure": {"cell": {"a": 9.04, "b": 14.28, "c": 11.875, "beta": 125.96}, "sites": [["Cs", "4e", 0.1239, 0.1232, 0.4896], ["Cs", "4e", 0.1445, 0.0825, 0.8861], ["Cs", "4e", 0.3795, 0.6853, 0.5879], ["Al", "4e", 0.4304, 0.0602, 0.3401], ["Te", "4e", 0.1405, 0.1659, 0.1925], ["Te", "4e", 0.3595, 0.6099, 0.8887], ["Te", "4e", 0.3865, 0.5634, 0.2656]], "relaxed_in": "r²SCAN+rVV10", "starting_structure": "a measured one from the Crystallography Open Database"}, "ground_state": {"method": "r²SCAN+rVV10", "program": "dft", "energy_above_hull_meV_per_atom": 0, "magnetic_order": "none"}, "notes_on_the_results": {"notes": ["By Löwdin's projections, Al's p orbital along the axis of Vzz holds 0.60 electrons, and the two across it 0.63 each on average. These counts move charge from anions to cations, so they compare only between sites with like neighbours, and to about 0.03 electron. In our tests an imbalance of under 0.2 electron followed the gradient poorly.", "Where the asymmetry is near 1, Vzz's sign and axis say little.", "The remaining notes are on the crystal's structure and ground state.", "The ground state's band edges weren't searched for again with spin–orbit coupling, so its gap with that may be too wide."]}, "run_times": {"this_property": ["r²SCAN+rVV10 single point with electric field gradients (28 atoms, 32 k-points): 38 s on 16 vCPUs (AMD EPYC).", "r²SCAN+rVV10 single point (28 atoms, 32 k-points): 62 s on 16 vCPUs (AMD EPYC).", "Together these used 27 vCPU-minutes."]}}